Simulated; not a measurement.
{"formula": "Sr3Mn2RuO9", "space_group": "P-3m1", "property": "plasma frequency and Fermi velocity", "method": {"name": "r²SCAN+U (U = 1.7 eV on Mn)", "program": "The DFT code and BoltzTraP2 26.3.1", "known_error": "In our tests on 28 metals, its plasma frequencies missed the measured ones by 13% in the median and were mostly too high, most of all in the magnets Fe and FeSn, at 1.7 and 2.6 times the measured."}, "notes": ["BoltzTraP2 interpolated the bands from 394 irreducible k-points. The sums over the Fermi surface are at 300 K, without spin–orbit coupling. The plasma frequency is Drude's, unscreened. All electrons are taken to have one mean free path λ, which isn't calculated. Correlations that make electrons heavier are left out.", "These figures depend on the U, and this method can leave a real Mott insulator metallic.", "These are the figures of the magnetic order that is given, and can change much with that order.", "The remaining notes are on the crystal's structure and ground state.", "r²SCAN+U can choose the wrong magnetic order, or give one to a crystal that really has none."], "caution": "The crystal's structure or ground state is in some doubt; see the notes after the results.", "structure": {"cell": {"a": 5.481, "c": 6.716}, "sites": [["Sr", "1a", 0, 0, 0], ["Sr", "2d", "1/3", "2/3", 0.3273], ["Mn", "2d", "1/3", "2/3", 0.8386], ["Ru", "1b", 0, 0, 0.5], ["O", "3e", 0.5, 0, 0], ["O", "6i", 0.1668, 0.8332, 0.6668]], "relaxed_in": "r²SCAN+U (U = 1.7 eV on Mn)", "starting_structure": "a calculated one from the Alexandria database"}, "values": {"plasma_frequency_eV": 2.35, "rms_fermi_velocity_1e5_m_per_s": 5.23, "resistivity_times_mean_free_path_1e-16_ohm_m2": 48.9, "lowest_plasma_frequency_eV": 2.32, "highest_plasma_frequency_eV": 2.41, "resistivity_times_mean_free_path_along_best_axis_1e-16_ohm_m2": 45.5, "resistivity_times_mean_free_path_along_worst_axis_1e-16_ohm_m2": 50.7, "spin_polarisation_of_current_percent": 100}, "ground_state": {"method": "r²SCAN+U", "program": "dft", "energy_above_hull_meV_per_atom": 11, "magnetic_order": "ferrimagnetic"}, "notes_on_the_results": {"notes": ["The plasma frequency is 2.32 eV in the ab plane and 2.41 along c, with a root mean square of 2.35.", "The resistivity times λ is 50.7 × 10⁻¹⁶ Ω m² in the ab plane and 45.5 along c, with a harmonic mean of 48.9.", "The mean plasma frequency is 2.35 eV for the majority spin and 0.00 eV for the minority spin, which add in squares. In these sums the two spins have 0.09 and 0.00 states per eV and atom. With one relaxation time, the current's spin polarisation is 100%, in favour of the majority spin.", "The remaining notes are on the crystal's structure and ground state.", "The Mn ions lie on a symmetry axis and, by a rough count from the net moment, may have their d level partly filled, and no run started from a Jahn–Teller distortion that alternates from ion to ion. So r²SCAN+U could have missed a gap that needs such a distortion, or an order of the orbitals or charges.", "The crystal comes out as a metal with its U, which suits insulators: a U favours moments, and an order of charges or orbitals that would open a gap can be missed.", "The ground state leaves out spin–orbit coupling, which is strong on Ru, and can change or remove the moments, and with them the order and any gap."]}, "run_times": {"this_property": ["r²SCAN+U single point with band energies, 5 runs (15 atoms, 486 k-points, spin-polarised): from 18 s (bands at 60 k-points) to 35 s (bands at 320 k-points) on 16 vCPUs (AMD EPYC), summing to 2.3 min.", "BoltzTraP2, band interpolation and Boltzmann transport, 3 runs (15 atoms, 3 bands): from 4 s (60 irreducible k-points) to 4 s (394 irreducible k-points) on 4 vCPUs (AMD EPYC), summing to 12 s.", "Together these used 37 vCPU-minutes."]}}